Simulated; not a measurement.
{"series": "Responses to fields and strains: Al0.67Sc0.33N with 8 X on cation sites, in a cell of 48 formula units, as a film at +3% strain", "what_changes": "the element X", "about": "These values are gathered from the members' own records, and the series may have further members that aren't given here. A pair of members is compared in the methods that have both. The methods disagree on it if two put it in opposite orders, each by more than any stated margin, and it's otherwise too close to tell if one is within that margin. Signs are counted likewise. A percentage is null where the mean size is within the margin. Agreement between methods doesn't show that they're right.", "quantities": [{"quantity": "the wurtzite phase's static permittivity along c", "methods_and_checks": ["DFT, for one domain at 0 K, from structures that the learned potential PET-MAD proposed. Each functional has its own relaxations. Against measurements, the static permittivity of stress-free cells in r²SCAN+rVV10 had errors of −35 to +15% (9 values) in AlN and its alloys."], "members": [{"member": "B", "r²SCAN+rVV10": 18.56, "r²SCAN": 18.61, "PBEsol": 20.83, "LDA": 20.31}, {"member": "Y", "r²SCAN+rVV10": 20.76, "r²SCAN": 20.0, "PBEsol": 29.4, "LDA": 34.88}, {"member": "La", "r²SCAN+rVV10": 18.43, "r²SCAN": 18.55, "PBEsol": 19.99, "LDA": 19.59}, {"member": "Ga", "r²SCAN+rVV10": 16.22, "r²SCAN": 16.07, "PBEsol": 17.86, "LDA": 17.74}], "agreement": {"margin": 0.05, "all methods": {"on_each_member's_sign": {"agree": 4, "disagree": 0}, "on_each_pair's_order": {"agree": 6, "disagree": 0}}, "r²SCAN against r²SCAN+rVV10": {"on_each_member's_sign": {"agree": 4, "disagree": 0}, "on_each_pair's_order": {"agree": 6, "disagree": 0}, "mean_difference": -0.185, "mean_absolute_difference_as_percent_of_the_mean_size": 1.5, "mean_absolute_difference_in_changes_between_members_as_percent_of_their_mean_size": 20.7}, "PBEsol against r²SCAN+rVV10": {"on_each_member's_sign": {"agree": 4, "disagree": 0}, "on_each_pair's_order": {"agree": 6, "disagree": 0}, "mean_difference": 3.53, "mean_absolute_difference_as_percent_of_the_mean_size": 19.1, "mean_absolute_difference_in_changes_between_members_as_percent_of_their_mean_size": 159.1}, "LDA against r²SCAN+rVV10": {"on_each_member's_sign": {"agree": 4, "disagree": 0}, "on_each_pair's_order": {"agree": 6, "disagree": 0}, "mean_difference": 4.64, "mean_absolute_difference_as_percent_of_the_mean_size": 25.1, "mean_absolute_difference_in_changes_between_members_as_percent_of_their_mean_size": 284.4}}}, {"quantity": "the wurtzite phase's e33, in C/m²", "methods_and_checks": ["DFT, for one domain at 0 K, from structures that the learned potential PET-MAD proposed. Each functional has its own relaxations. Against measurements, the constants e of stress-free cells in r²SCAN+rVV10 had errors of −13 to +24% (14 values) in AlN and its alloys."], "members": [{"member": "B", "r²SCAN+rVV10": 3.09, "r²SCAN": 3.03, "PBEsol": 3.19, "LDA": 3.18}, {"member": "Y", "r²SCAN+rVV10": 3.95, "r²SCAN": 3.75, "PBEsol": 3.11, "LDA": 4.37}, {"member": "La", "r²SCAN+rVV10": 2.64, "r²SCAN": 2.55, "PBEsol": 2.9, "LDA": 3.01}, {"member": "Ga", "r²SCAN+rVV10": 3.41, "r²SCAN": 3.29, "PBEsol": 3.69, "LDA": 3.86}], "agreement": {"margin": 0.015, "all methods": {"on_each_member's_sign": {"agree": 4, "disagree": 0}, "on_each_pair's_order": {"agree": 4, "disagree": 2}}, "r²SCAN against r²SCAN+rVV10": {"on_each_member's_sign": {"agree": 4, "disagree": 0}, "on_each_pair's_order": {"agree": 6, "disagree": 0}, "mean_difference": -0.118, "mean_absolute_difference_as_percent_of_the_mean_size": 3.6, "mean_absolute_difference_in_changes_between_members_as_percent_of_their_mean_size": 10.6}, "PBEsol against r²SCAN+rVV10": {"on_each_member's_sign": {"agree": 4, "disagree": 0}, "on_each_pair's_order": {"agree": 4, "disagree": 2}, "mean_difference": -0.05, "mean_absolute_difference_as_percent_of_the_mean_size": 11.3, "mean_absolute_difference_in_changes_between_members_as_percent_of_their_mean_size": 82.8}, "LDA against r²SCAN+rVV10": {"on_each_member's_sign": {"agree": 4, "disagree": 0}, "on_each_pair's_order": {"agree": 6, "disagree": 0}, "mean_difference": 0.332, "mean_absolute_difference_as_percent_of_the_mean_size": 10.2, "mean_absolute_difference_in_changes_between_members_as_percent_of_their_mean_size": 26.6}}}, {"quantity": "the wurtzite phase's d33 with its plane clamped, in pm/V", "methods_and_checks": ["DFT, for one domain at 0 K, from structures that the learned potential PET-MAD proposed. Each functional has its own relaxations. Against measurements, the constants d of stress-free cells in r²SCAN+rVV10 had errors of −22 to +28% (9 values) in AlN and its alloys."], "members": [{"member": "B", "r²SCAN+rVV10": 19.26, "r²SCAN": 19.08, "PBEsol": 21.34, "LDA": 20.17}, {"member": "Y", "r²SCAN+rVV10": 29.28, "r²SCAN": 27.35, "PBEsol": 26.71, "LDA": 33.1}, {"member": "La", "r²SCAN+rVV10": 15.69, "r²SCAN": 15.04, "PBEsol": 19.58, "LDA": 19.74}, {"member": "Ga", "r²SCAN+rVV10": 21.65, "r²SCAN": 20.64, "PBEsol": 27.23, "LDA": 27.51}], "agreement": {"margin": 0.05, "all methods": {"on_each_member's_sign": {"agree": 4, "disagree": 0}, "on_each_pair's_order": {"agree": 5, "disagree": 1}}, "r²SCAN against r²SCAN+rVV10": {"on_each_member's_sign": {"agree": 4, "disagree": 0}, "on_each_pair's_order": {"agree": 6, "disagree": 0}, "mean_difference": -0.943, "mean_absolute_difference_as_percent_of_the_mean_size": 4.4, "mean_absolute_difference_in_changes_between_members_as_percent_of_their_mean_size": 13.0}, "PBEsol against r²SCAN+rVV10": {"on_each_member's_sign": {"agree": 4, "disagree": 0}, "on_each_pair's_order": {"agree": 5, "disagree": 1}, "mean_difference": 2.24, "mean_absolute_difference_as_percent_of_the_mean_size": 16.4, "mean_absolute_difference_in_changes_between_members_as_percent_of_their_mean_size": 60.8}, "LDA against r²SCAN+rVV10": {"on_each_member's_sign": {"agree": 4, "disagree": 0}, "on_each_pair's_order": {"agree": 6, "disagree": 0}, "mean_difference": 3.66, "mean_absolute_difference_as_percent_of_the_mean_size": 17.0, "mean_absolute_difference_in_changes_between_members_as_percent_of_their_mean_size": 34.9}}}, {"quantity": "the wurtzite phase's thickness coupling kt², in %", "methods_and_checks": ["DFT, for one domain at 0 K, from structures that the learned potential PET-MAD proposed. Each functional has its own relaxations. Against measurements, the coupling of stress-free cells in r²SCAN+rVV10 had errors of −4 to +94% (7 values) in AlN and its alloys."], "members": [{"member": "B", "r²SCAN+rVV10": 26.6, "r²SCAN": 25.9, "PBEsol": 26.9, "LDA": 26.3}, {"member": "Y", "r²SCAN+rVV10": 38.6, "r²SCAN": 36.6, "PBEsol": 24.2, "LDA": 31.9}, {"member": "La", "r²SCAN+rVV10": 20.2, "r²SCAN": 18.9, "PBEsol": 24.3, "LDA": 25.5}, {"member": "Ga", "r²SCAN+rVV10": 33.9, "r²SCAN": 32.3, "PBEsol": 38.8, "LDA": 40.3}], "agreement": {"margin": 0.15, "all methods": {"on_each_member's_sign": {"agree": 4, "disagree": 0}, "on_each_pair's_order": {"agree": 3, "disagree": 2, "too_close_to_tell": 1}}, "r²SCAN against r²SCAN+rVV10": {"on_each_member's_sign": {"agree": 4, "disagree": 0}, "on_each_pair's_order": {"agree": 6, "disagree": 0}, "mean_difference": -1.4, "mean_absolute_difference_as_percent_of_the_mean_size": 4.7, "mean_absolute_difference_in_changes_between_members_as_percent_of_their_mean_size": 6.7}, "PBEsol against r²SCAN+rVV10": {"on_each_member's_sign": {"agree": 4, "disagree": 0}, "on_each_pair's_order": {"agree": 3, "disagree": 2, "too_close_to_tell": 1}, "mean_difference": -1.28, "mean_absolute_difference_as_percent_of_the_mean_size": 19.9, "mean_absolute_difference_in_changes_between_members_as_percent_of_their_mean_size": 98.7}, "LDA against r²SCAN+rVV10": {"on_each_member's_sign": {"agree": 4, "disagree": 0}, "on_each_pair's_order": {"agree": 5, "disagree": 1}, "mean_difference": 1.17, "mean_absolute_difference_as_percent_of_the_mean_size": 15.7, "mean_absolute_difference_in_changes_between_members_as_percent_of_their_mean_size": 71.8}}}, {"quantity": "the wurtzite phase's C33, in GPa", "methods_and_checks": ["DFT, for one domain at 0 K, from structures that the learned potential PET-MAD proposed. Each functional has its own relaxations. Against measurements, the stiffness of stress-free cells in r²SCAN+rVV10 had errors of −16 to +14% (19 values) in AlN and its alloys."], "members": [{"member": "B", "r²SCAN+rVV10": 161.0, "r²SCAN": 159.0, "PBEsol": 149.0, "LDA": 158.0}, {"member": "Y", "r²SCAN+rVV10": 135.0, "r²SCAN": 137.0, "PBEsol": 117.0, "LDA": 132.0}, {"member": "La", "r²SCAN+rVV10": 168.0, "r²SCAN": 170.0, "PBEsol": 148.0, "LDA": 153.0}, {"member": "Ga", "r²SCAN+rVV10": 157.0, "r²SCAN": 159.0, "PBEsol": 135.0, "LDA": 140.0}], "agreement": {"margin": 1.5, "all methods": {"on_each_member's_sign": {"agree": 4, "disagree": 0}, "on_each_pair's_order": {"agree": 4, "disagree": 1, "too_close_to_tell": 1}}, "r²SCAN against r²SCAN+rVV10": {"on_each_member's_sign": {"agree": 4, "disagree": 0}, "on_each_pair's_order": {"agree": 5, "disagree": 0, "too_close_to_tell": 1}, "mean_difference": 1.0, "mean_absolute_difference_as_percent_of_the_mean_size": 1.3, "mean_absolute_difference_in_changes_between_members_as_percent_of_their_mean_size": 11.7}, "PBEsol against r²SCAN+rVV10": {"on_each_member's_sign": {"agree": 4, "disagree": 0}, "on_each_pair's_order": {"agree": 5, "disagree": 0, "too_close_to_tell": 1}, "mean_difference": -18.0, "mean_absolute_difference_as_percent_of_the_mean_size": 11.6, "mean_absolute_difference_in_changes_between_members_as_percent_of_their_mean_size": 31.1}, "LDA against r²SCAN+rVV10": {"on_each_member's_sign": {"agree": 4, "disagree": 0}, "on_each_pair's_order": {"agree": 5, "disagree": 1}, "mean_difference": -9.5, "mean_absolute_difference_as_percent_of_the_mean_size": 6.1, "mean_absolute_difference_in_changes_between_members_as_percent_of_their_mean_size": 52.4}}}]}